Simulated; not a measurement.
{"formula": "Co20Al3B6", "space_group": "Fm-3m", "property": "relaxed structure and formation energy", "method": {"name": "r²SCAN", "program": "dft", "known_error": "On magnetic metals in our tests, it missed measured formation enthalpies by 0.08 eV per atom and volumes by 2% on average."}, "notes": ["A learned potential took the relaxation's first steps, and DFT finished it. No distortion of lower symmetry was looked for, except any that an order of spins or orbitals brings, so the crystal may be unstable against one.", "The hull is built from a list of measured and predicted phases of these elements, in the same method. Most of those were relaxed by a learned potential and then loosely by DFT, which in a few left the potential's cell as it was.", "In our tests the cohesive energies of 22 transition metals missed by 0.4 eV per atom on average, and a compound carries its elements' errors in proportion.", "The states at the Fermi level are averaged over about 0.1 eV.", "A label such as Co1 counts that element's sites, in the structure's order.", "Our list of phases has no other structure of this formula, so none was compared.", "r²SCAN puts the magnetic metals Cr, Fe and Co too low in energy beside many of their compounds, so one that has been made can seem unstable, most of all where that element is among its competing phases. In our tests, the formation energies of CoSb, Co₂P, Zr₂Co, HfCo₂, FeGe, FeSi and Cr₃Si lay about 0.1 to 0.2 eV per atom above measured ones, but those of Pt's alloys with Cr or Fe (CrPt₃, FePt, FePt₃ and Fe₃Pt) lay about as far below.", "r²SCAN can give a metal moments that are too large, or that the real one lacks, and can choose the wrong order."], "structure": {"cell": {"a": 10.399}, "sites": [["Co", "32f", 0.3825, 0.3825, 0.3825], ["Co", "48h", 0, 0.172, 0.172], ["Al", "4a", 0, 0, 0], ["Al", "8c", 0.25, 0.25, 0.25], ["B", "24e", 0.2758, 0, 0]], "relaxed_in": "r²SCAN", "before_relaxation": {"source": "a calculated one from the Materials Project", "space_group": "Fm-3m", "cell": {"a": 10.464}, "sites": [["Co", "32f", 0.3825, 0.3825, 0.3825], ["Co", "48h", 0, 0.1702, 0.1702], ["Al", "4a", 0, 0, 0], ["Al", "8c", 0.25, 0.25, 0.25], ["B", "24e", 0.2766, 0, 0]]}}, "values": {"formation_energy_eV_per_atom": -0.196, "energy_above_hull_meV_per_atom": 34, "cohesive_energy_eV_per_atom": 5.11, "band_gap_eV": 0.0, "states_at_fermi_level_per_eV_per_atom": 0.86, "unenhanced_sommerfeld_coefficient_mJ_per_K2_per_mol_of_atoms": 2.02, "density_g_per_cm3": 7.82, "volume_Å3_per_atom": 9.69, "magnetic_order": "ferromagnetic", "kind_of_order_is_decided_in_this_method": true, "net_moment_μB_per_formula_unit": 23.08, "dimensions_of_bonding": 3, "is_polar": false, "nearest_neighbours_Å": {"Co–B": 2.05, "Co–Al": 2.39}, "neighbours": {"Co1": "3 B at 2.05 Å, 1 Al at 2.39 Å and 9 Co (3 at 2.44 and 6 at 2.57 Å)", "Co2": "2 B at 2.09 Å, 9 Co (1 at 2.30, 4 at 2.53 and 4 at 2.57 Å) and 3 Al (1 at 2.53 and 2 at 2.84 Å)", "Al1": "12 Co at 2.53 Å", "Al2": "16 Co (4 at 2.39 and 12 at 2.84 Å)", "B": "8 Co (4 at 2.05 and 4 at 2.09 Å) [BCo₈ square antiprism]"}, "lowest_mixture_of_other_formulas": [{"formula": "CoB", "space_group": "Pnma", "share_of_atoms": 0.414, "formation_energy_eV_per_atom": -0.287, "structure_is_from": "the Materials Project"}, {"formula": "Co", "share_of_atoms": 0.379}, {"formula": "CoAl", "space_group": "Pm-3m", "share_of_atoms": 0.207, "formation_energy_eV_per_atom": -0.537, "structure_is_from": "the Materials Project"}], "energy_above_that_mixture_meV_per_atom": 34}, "measured": ["Measured: saturation moment per atom 0.41 μB (Cr23C6 type)."], "notes_on_the_results": {"notes": ["The formation energy is relative to ferromagnetic fcc Co (lower in r²SCAN than its usual form), fcc Al and α-rhombohedral B.", "The relaxed crystal is itself among the listed phases, one from the Materials Project, and the Materials Project or the COD lists a sample in its space group."]}, "run_times": {"relaxation_and_ground_state": ["r²SCAN single point, 2 runs (29 atoms): 13 s (6×6×6 k-mesh, light settings) and 23 s (3×3×3 k-mesh, spin-polarised) on 4 vCPUs (AMD EPYC).", "r²SCAN single point, 9 runs (spin-polarised): from 29 s to 3.9 min (both of those: 29 atoms, 6×6×6 k-mesh, light settings) on 16 vCPUs, summing to 16 min.", "r²SCAN single point, 3 runs (29 atoms, 6×6×6 k-mesh, spin-polarised, light settings): 3.1 to 26 min each on 32 vCPUs, summing to 39 min.", "r²SCAN relaxation, 4 runs (spin-polarised): from 71 s (29 atoms, 5×5×5 k-mesh, 6 steps) to 9.7 min (58 atoms, 64 k-points, 13 steps) on 16 vCPUs, summing to 26 min.", "r²SCAN single point, with its SCF unconverged, 2 runs (29 atoms, 6×6×6 k-mesh, spin-polarised, light settings): 8.8 to 15 min each on 16 vCPUs.", "r²SCAN single point with band energies (29 atoms, 7×7×7 k-mesh, bands at 47 k-points, spin-polarised): 60 s on 16 vCPUs (AMD EPYC).", "Together these used 38 vCPU-hours."]}}